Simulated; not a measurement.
{"formula": "CaInIrO6", "space_group": "P-31c", "property": "magnetic ground state among collinear orders", "method": {"name": "r²SCAN", "program": "The DFT code, and the DFT code for spin–orbit coupling, in r²SCAN's locally collinear form", "known_error": "On oxides and halides that come out as metals without a U in our tests, it told rightly whether a magnet has a net moment or is an antiferromagnet in 25 of 44, and gave moments to 32 of 38 that have no magnetic order. Its competing phases and elements may have used any of our builds. Put on one zero, their energies agreed within 0.13 meV per atom in nine of ten, but about one magnetic run in fifty ended in another state."}, "notes": ["The moments are spins alone, and a site's is that within a sphere whose radius is about 0.4 of its atom's shortest bond. That holds only a third to three quarters of a 4d or 5d ion's spin.", "The values with spin–orbit coupling rest on a further run, with no atom moved and the spins started along c. All the others leave it out.", "The polarisation is averaged over about 0.1 eV.", "Without a U, r²SCAN can turn an insulating oxide or halide with moments into a metal.", "The magnetic orders were compared without spin–orbit coupling, which is strong on Ir, and can change which is lowest.", "r²SCAN can give a metal moments that are too large, or that the real one lacks, and can choose the wrong order."], "caution": "Some of these results are doubtful; see the notes after them.", "structure": {"cell": {"a": 5.391, "c": 9.562}, "sites": [["Ca", "2b", 0, 0, 0], ["In", "2c", "1/3", "2/3", 0.25], ["Ir", "2d", "2/3", "1/3", 0.25], ["O", "12i", 0.0361, 0.3825, 0.638]], "relaxed_in": "r²SCAN", "starting_structure": "a calculated one from the Alexandria database"}, "values": {"magnetic_order": "ferromagnetic", "kind_of_order_is_decided_in_this_method": true, "net_moment_μB_per_formula_unit": 2.0, "magnetisation_T": 0.19, "site_moments_μB": {"Ir": 0.76, "O": 0.12}, "spin_polarisation_at_fermi_level_percent": 96, "with_spin_orbit": {"sizes_of_spin_moments_μB": {"Ir": 0.66}, "net_spin_moment_μB_per_formula_unit": 1.71}, "without_it_on_the_same_k_points": {"sizes_of_spin_moments_μB": {"Ir": 0.77}, "net_spin_moment_μB_per_formula_unit": 1.99}, "list_of_orders": [{"order": "parallel spins", "energy_meV_per_magnetic_atom": 0}, {"order": "spins opposed in none of the Ir–Ir pairs at 5.39 Å and half at 5.70 Å", "energy_meV_per_magnetic_atom": 9.2}, {"order": "spins opposed in 2/3 of the Ir–Ir pairs at 5.39 Å and 1/3 at 5.70 Å", "energy_meV_per_magnetic_atom": 9.4}, {"order": "spins opposed in 2/3 of the Ir–Ir pairs at 5.39 Å and half at 5.70 Å", "energy_meV_per_magnetic_atom": 11.2}]}, "ground_state": {"method": "r²SCAN", "program": "The DFT code, and the DFT code for spin–orbit coupling, in r²SCAN's locally collinear form", "energy_above_hull_meV_per_atom": 120}, "notes_on_the_results": {"notes": ["By their coarse meshes of k-points, the list's energies can be several meV off.", "This is the lowest state found from nine collinear starts. The list's distances and energies, per Ir, are from rougher runs with fewer k-points, on the structure relaxed from parallel spins. With the two compared states relaxed and with the full k-points, the best other state (spins opposed in 2/3 of the pairs at 5.39 Å and 2/3 at 5.70 Å) lies 7.3 meV per Ir higher. The list leaves out further states, from +11.7 up.", "The Ir ions lie on a symmetry axis and, by a rough count from the net moment, may have their d level partly filled. Uniform strains that split it led to no clearly lower state, but no run started from a Jahn–Teller distortion that alternates from ion to ion. So r²SCAN could have missed a gap that needs such a distortion, or an order of the orbitals or charges.", "It isn't a half-metal: the minority spin has a gap of 0.52 eV, but the Fermi level lies 0.09 eV above it.", "With spin–orbit coupling, Ir's spin density can point many ways within each atom, and r²SCAN has no unique form for that. The run with it takes the locally collinear form, which follows the spin's direction at each point. The gap and Ir's spin can depend strongly on that choice, and on the code. The projected form, which is the DFT code's default and takes only the spin along one axis, tends to give narrower gaps, and the multicollinear form wider ones. None is known to be the most accurate.", "The integral of the spin density's size, whatever its direction, is 1.83 μB per formula unit with the coupling and 2.05 without it."]}}